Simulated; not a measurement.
{"formula": "C2H8Li2N10O3", "space_group": "P-1", "property": "effective masses", "method": {"name": "r²SCAN+rVV10 without spin–orbit coupling or phonons, as the bare bands' conductivity masses, averaged over each edge's carriers at 300 K", "program": "The DFT code and BoltzTraP2 26.3.1"}, "notes": ["A carrier's mass is the harmonic mean over directions.", "The distance to the next band is the least at one k-point, among the states within 0.1 eV of the edge.", "A density-of-states mass gives the effective density of states at 300 K, and can lie under the conductivity mass where a band isn't parabolic.", "Values are capped at 50 mₑ. A heavier mass is only rough, and the interpolation's noise can make it far too light.", "Coordinates of k are in the reciprocal axes of the conventional cell.", "The remaining notes are on the crystal's structure and ground state.", "The gap in r²SCAN+rVV10 is typically 20 to 30% too narrow, by our tests."], "caution": "Some of these results are doubtful; see the notes after them.", "structure": {"cell": {"a": 6.665, "b": 7.668, "c": 9.929, "alpha": 83.77, "beta": 75.39, "gamma": 66.39}, "sites": [["Li", "2i", 0.0121, 0.361, 0.4263], ["Li", "2i", 0.071, 0.8625, 0.1663], ["C", "2i", 0.2975, 0.1493, 0.1122], ["C", "2i", 0.3192, 0.9457, 0.439], ["O", "2i", 0.1404, 0.5644, 0.7209], ["O", "2i", 0.2213, 0.488, 0.4188], ["O", "2i", 0.321, 0.6122, 0.1452], ["N", "2i", 0.1206, 0.1645, 0.9586], ["N", "2i", 0.1362, 0.0469, 0.6412], ["N", "2i", 0.1587, 0.0993, 0.5068], ["N", "2i", 0.1786, 0.067, 0.0734], ["N", "2i", 0.1996, 0.297, 0.9312], ["N", "2i", 0.2754, 0.8709, 0.6521], ["N", "2i", 0.3155, 0.2923, 0.0258], ["N", "2i", 0.3805, 0.1052, 0.229], ["N", "2i", 0.3922, 0.9326, 0.2958], ["N", "2i", 0.3958, 0.8021, 0.5252], ["H", "2i", 0.1513, 0.4771, 0.8014], ["H", "2i", 0.1977, 0.6582, 0.7341], ["H", "2i", 0.2752, 0.5398, 0.3295], ["H", "2i", 0.3113, 0.5099, 0.0987], ["H", "2i", 0.3568, 0.4, 0.4507], ["H", "2i", 0.4463, 0.6407, 0.0861], ["H", "2i", 0.5074, 0.1458, 0.2328], ["H", "2i", 0.4563, 0.1765, 0.7358]], "relaxed_in": "r²SCAN+rVV10", "starting_structure": "a measured one from the Crystallography Open Database"}, "values": {"electron_mass_mₑ": 6.4, "electron_masses_by_direction_mₑ": {"at 17° from the normal to the ac plane": 3.7, "at 17° from a": 5.4, "normal to the ab plane": "over 50"}, "electron_mass_within_layers_mₑ": 7.8, "electron_density_of_states_mass_mₑ": 6.0, "effective_density_of_conduction_states_at_300_K_per_cm3": 3.7e+20, "conduction_bottom_at": "zone-boundary point k = (0.5, 0, 0.5)", "distance_to_the_next_conduction_band_eV": 0.12, "hole_mass_mₑ": 17, "hole_masses_by_direction_mₑ": {"at 5° from [10−1]": 8.1, "at 22° from [101]": 26, "at 5° from the normal to the ac plane": "over 50"}, "hole_mass_within_layers_mₑ": 18, "hole_density_of_states_mass_mₑ": 15, "effective_density_of_valence_states_at_300_K_per_cm3": 1.5e+21, "valence_top_at": "near k = (0.1, 0.41, −0.21)", "distance_to_the_next_valence_band_eV": 0.07}, "ground_state": {"method": "r²SCAN+rVV10", "program": "dft", "energy_above_hull_meV_per_atom": 210, "magnetic_order": "none"}, "notes_on_the_results": {"notes": ["Electrons, whose edge lies at the zone-boundary point k = (0.5, 0, 0.5): 3.67 mₑ at 17° from the normal to the ac plane, 5.36 at 17° from a and 110 normal to the ab plane, with a harmonic mean of 6.40. Within the layers the mass runs from 4.23 mₑ at 2° from b to 51 at 4° from c, with a harmonic mean of 7.82, or 7.80 with the heavier counted as 50. Their density-of-states mass, with all bands and valleys, is 5.97 mₑ. At the edge's own wavevector, the next band lies 0.23 eV higher. Among the states within 0.1 eV of the edge, that vertical distance falls to about 0.12 eV.", "Holes, whose edge lies at a point near k = (0.1, 0.41, −0.21): 8.08 mₑ at 5° from [10−1], 26.1 at 22° from [101] and 93 at 5° from the normal to the ac plane, with a harmonic mean of 17.4. Within the layers the mass runs from 10.4 mₑ at 18° from the normal to the ab plane to 56 at 12° from b, with a harmonic mean of 17.5, or 17.2 with the heavier counted as 50. Their density-of-states mass, with all bands and valleys, is 15.2 mₑ. At the edge's own wavevector, the next band lies 0.15 eV lower. Among the states within 0.1 eV of the edge, that vertical distance falls to about 0.07 eV."], "on_the_method": {"known_error": "We have no test on bands as narrow as its electrons' and holes', whose masses depend strongly on the functional, and whose real carriers often hop as small polarons."}}, "run_times": {"this_property": ["r²SCAN+rVV10 single point with band energies, 5 runs (50 atoms, 24 k-points): from 8 s (bands at 1 k-point) to 40 s (bands at 320 k-points) on 16 vCPUs (AMD EPYC), summing to 2.3 min.", "BoltzTraP2, band interpolation and Boltzmann transport (50 atoms, 8 bands, 333 irreducible k-points): 3 s on 4 vCPUs (Intel Xeon).", "Together these used 38 vCPU-minutes."]}}